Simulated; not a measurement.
{"formula": "Cs2SiTe2S", "space_group": "C2/m", "property": "orbital make-up of the electronic states", "method": {"name": "r²SCAN+rVV10, with Löwdin's projections of the states", "program": "our DFT code", "known_error": "In our tests on 61 crystals, our DFT code and VASP agreed within 0.05 eV on a centre and 1 point on a share nine times in ten, but another choice of orbitals often changes a share by 10 to 60% of itself, and typically moves a centre by 0.1 eV, or by 0.3 for an early metal's d and 0.7 for a metal's p."}, "notes": ["Our DFT code projects the states on free atoms' orbitals, made orthogonal by Löwdin's method, and our own script averages over energy, so counts and shares are approximate.", "A shell's centre is the mean energy of the middle 80% of its filled states, over all its element's atoms, and its marks are the means around their 10% and 90% points. Its count includes its share of the bonds, so a formally empty shell has one too.", "Energies are from the valence-band top, and states are counted down to −17 eV. A shell may have gaps between its marks, so its centre is a mean and needn't be a level. Weight in a distant band can pull a mark far out, and the centre too.", "The shares of the highest filled and the lowest empty state are means over any states that are degenerate with them. Those within 0.3 eV can differ, since a flatter band nearby can outweigh that state.", "The empty d shell of Cs isn't projected on, so the other atoms' shares take in part of that weight.", "These states are calculated without spin–orbit coupling, which would split Cs 5p and Te 5p.", "The remaining notes are on the crystal's structure and ground state.", "The gap in r²SCAN+rVV10 is typically 20 to 30% too narrow, by our tests.", "With spin–orbit coupling a gap in r²SCAN+rVV10 is usually too narrow, so it needn't be nearer the real one than the gap without."], "caution": "Some of these results are doubtful; see the notes after them.", "values": {"filled_shells": {"Cs 5p": {"electrons_per_atom": 6.0, "centre_eV": -8.23, "lower_mark_eV": -8.5, "upper_mark_eV": -8.0}, "Si 3p": {"electrons_per_atom": 2.3, "centre_eV": null, "lower_mark_eV": null, "upper_mark_eV": -2.1}, "Te 5s": {"electrons_per_atom": 1.8, "centre_eV": -9.83, "lower_mark_eV": -11.0, "upper_mark_eV": -5.8}, "Te 5p": {"electrons_per_atom": 4.8, "centre_eV": -1.0, "lower_mark_eV": -3.7, "upper_mark_eV": -0.2}, "S 3p": {"electrons_per_atom": 4.7, "centre_eV": -3.28, "lower_mark_eV": -6.6, "upper_mark_eV": -1.0}}, "shares_within_0.3_eV_of_the_valence_band_top_percent": {"Te 5p": 90, "S 3p": 6, "the rest": 4}, "shares_within_0.3_eV_of_the_conduction_band_bottom_percent": {"Te 5p": 20, "S 3p": 20, "Si 3p": 7, "Te 5s": 1, "the rest": 52}, "shares_of_the_highest_filled_state_percent": {"Te 5p": 91, "S 3p": 7, "the rest": 3}, "shares_of_the_lowest_empty_state_percent": {"S 3p": 20, "Te 5p": 11, "Si 3p": 8, "the rest": 60}}, "structure": {"cell": {"a": 14.956, "b": 7.602, "c": 10.806, "beta": 127.55}, "sites": [["Cs", "4i", 0.0794, 0, 0.3371], ["Cs", "4i", 0.2755, 0, 0.1712], ["Si", "4i", 0.397, 0, 0.8333], ["Te", "4i", 0.2069, 0, 0.7638], ["Te", "4i", 0.4046, 0, 0.6128], ["S", "4g", 0, 0.2864, 0]], "relaxed_in": "r²SCAN+rVV10", "starting_structure": "a calculated one from the Open Quantum Materials Database"}, "ground_state": {"method": "r²SCAN+rVV10", "program": "our DFT code", "energy_above_hull_meV_per_atom": 0, "magnetic_order": "none"}, "notes_on_the_results": {"notes": ["Part of Si 3p lies far down, among the s bands, which pull its lower mark down to −12.5 eV, and can pull its centre too, which comes out at −5.48 eV, so neither is given as a value.", "The highest energy at which Cs 5p holds most of the states is −7.96 eV, and the next band begins 0.95 eV above that.", "The rest of the states lies in shells that aren't named, such as most elements' outer s, or in no orbital, as between the atoms. At the conduction-band bottom it is so large that the named shells are a poor description. Most metals' empty p shells aren't projected on, so their neighbours' counts and shares take in part of that weight."]}, "run_times": {"this_property": ["Our DFT code, r²SCAN+rVV10 single point with density of states (12 atoms, 4×4×4 k-mesh, 9×9×9 k-mesh for the density of states): 71 s on 16 vCPUs (Intel Xeon)."]}}